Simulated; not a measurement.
{"formula": "K3SnBr6", "space_group": "R-3", "property": "relaxed structure and formation energy", "method": {"name": "r²SCAN+rVV10", "program": "dft"}, "notes": ["A learned potential took the relaxation's first steps, and DFT finished it. No distortion of lower symmetry was looked for, except any that an order of spins or orbitals brings, so the crystal may be unstable against one.", "The values with spin–orbit coupling rest on a further run, with no atom moved. All the others leave it out.", "The hull is built from a list of measured and predicted phases of these elements, in the same method. Most of those were relaxed by a learned potential and then loosely by DFT, which in a few left the potential's cell as it was.", "A label such as Sn1 counts that element's sites, in the structure's order.", "The formation energy is relative to bcc K, grey Sn and solid Br₂.", "Our list of phases has no other structure of this formula, so none was compared."], "caution": "Some of these results are doubtful; see the notes after them.", "values": {"formation_energy_eV_per_atom": -1.467, "energy_above_hull_meV_per_atom": 67, "cohesive_energy_eV_per_atom": 2.98, "band_gap_eV": 0.38, "gap_is_direct": false, "least_direct_gap_eV": 0.46, "density_g_per_cm3": 3.21, "volume_Å3_per_atom": 36.98, "magnetic_order": "none", "formation_energy_with_spin_orbit_eV_per_atom": -1.463, "band_gap_with_spin_orbit_eV": 0.38, "least_direct_gap_with_spin_orbit_eV": 0.45, "dimensions_of_bonding": 3, "is_polar": false, "nearest_neighbours_Å": {"Sn–Br": 2.63, "K–Br": 3.16}, "neighbours": {"K": "6 Br at 3.16 to 3.41 Å", "Sn1": "6 Br at 2.97 Å [SnBr₆ octahedron]", "Sn2": "6 Br at 2.63 Å [SnBr₆ octahedron]", "Br1": "1 Sn at 2.97 Å and 3 K (1 at 3.16, 1 at 3.18 and 1 at 3.23 Å)", "Br2": "1 Sn at 2.63 Å and 3 K (1 at 3.33, 1 at 3.39 and 1 at 3.41 Å)"}, "lowest_mixture_of_other_formulas": [{"formula": "K2SnBr6", "space_group": "P2_1/c", "share_of_atoms": 0.45, "formation_energy_eV_per_atom": -1.362, "structure_is_from": "the Materials Project"}, {"formula": "KBr", "space_group": "Fm-3m", "share_of_atoms": 0.35, "formation_energy_eV_per_atom": -1.979, "structure_is_from": "the Materials Project"}, {"formula": "KSn2Br5", "space_group": "I4/mcm", "share_of_atoms": 0.2, "formation_energy_eV_per_atom": -1.143, "structure_is_from": "the Materials Project"}], "energy_above_that_mixture_meV_per_atom": 67}, "structure": {"cell": {"a": 12.595, "c": 16.149}, "sites": [["K", "18f", 0.0567, 0.46, 0.3804], ["Sn", "3a", 0, 0, 0], ["Sn", "3b", 0, 0, 0.5], ["Br", "18f", -0.0121, 0.1901, 0.8977], ["Br", "18f", 0.0504, 0.1882, 0.4037]], "relaxed_in": "r²SCAN+rVV10", "before_relaxation": {"source": "a calculated one from the Alexandria database", "space_group": "R-3", "cell": {"a": 13.416, "c": 15.873}, "sites": [["K", "18f", 0.0528, 0.4533, 0.3735], ["Sn", "3a", 0, 0, 0], ["Sn", "3b", 0, 0, 0.5], ["Br", "18f", 0.008, 0.1953, 0.8988], ["Br", "18f", 0.044, 0.1785, 0.4021]]}}, "notes_on_the_results": {"notes": ["With a gap as narrow as this crystal's, r²SCAN+rVV10 can put the wrong valley lowest, as it does in Ge.", "No moments survive from a start with parallel spins.", "The band gap is indirect, from the zone-boundary point k = (0.5, 0, 0.5) to Γ. The least direct gap lies at Γ. Here k is in the reciprocal axes of the conventional cell.", "In r²SCAN+rVV10, a gap as narrow as this crystal's is often half the real one, or less."], "on_the_method": {"known_error": "On compounds with a large volume per atom in our tests, it missed measured formation enthalpies by 0.06 eV per atom and volumes by 1.7% on average. Its competing phases and elements may have used any of our builds. Put on one zero, their energies agreed within 0.13 meV per atom in nine of ten, but about one magnetic run in fifty ended in another state."}}, "run_times": {"relaxation_and_ground_state": ["The learned potential PET-MAD, first guess at the structure, which DFT may not use (20 atoms): 10 s on 4 vCPUs (AMD EPYC).", "r²SCAN+rVV10 single point, 2 runs (20 atoms, 3×3×3 k-mesh, spin-polarised): 7 s (light settings) and 10 s on 16 vCPUs (Intel Xeon).", "r²SCAN+rVV10 single point, 2 runs (20 atoms, 3×3×3 k-mesh): 18 s (light settings) and 20 s on 4 vCPUs (Intel Xeon).", "r²SCAN+rVV10 relaxation, 2 runs (20 atoms): 15 s (54 k-points, 2 steps) and 30 s (32 k-points, 9 steps) on 16 vCPUs (Intel Xeon).", "r²SCAN+rVV10 single point with band energies, 2 runs (20 atoms, 32 k-points): 17 s (bands at 53 k-points) and 17 s (bands at 26 k-points) on 16 vCPUs (Intel Xeon).", "r²SCAN+rVV10+SOC single point with band energies (20 atoms, 3×3×3 k-mesh, bands at 10 k-points): 26 s on 16 vCPUs (Intel Xeon).", "Together these used 36 vCPU-minutes."]}}